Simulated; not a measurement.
{"fragment": "H2", "formula": "H2", "covered_by": "N(CH3)2*, 5 in the cell, or 4.3 a nm²", "face": "Al₃Sc(111)", "about": "Part of a network of reactions for the thermal atomic layer deposition of Al3Sc on itself. The slab was cut from the crystal at rev-vdW-DF2's lattice (a = 4.094 Å), and is 7.3 Å thick, with its lowest 50% of atoms held and Al and Sc outermost. In rev-vdW-DF2 it had the lowest surface energy of 9 endings of 5 low-index faces that aren't polar, each in its smallest cell, at chemical potentials midway between those of the film's equilibria with its two neighbouring solids. In rev-vdW-DF2's tests of this slab with Cl, CO and an adatom, a finer k-mesh than the energies' moved an energy of adsorption by up to 0.03 eV (2.3%), a wider cell (where the site was the same) by 0.04 eV (2.8%), and more held layers by 0.11 eV (7.6%), where the percentages are of those energies' mean size.", "method": "Plane-wave PAW DFT in our DFT code. rev-vdW-DF2 made the structures and vibrations, from starts that learned potentials proposed, and r²SCAN+rVV10, optB88-vdW and RPBE are single points on those structures. optB88-vdW is close kin to rev-vdW-DF2, so their agreement shows little. RPBE has no dispersion, so it binds large fragments too weakly, to the slab and to each other. A star marks what is adsorbed. Energies are electronic, with no zero-point energy unless they say so. PET-MAD ran with D3 dispersion. The slab is Al48Sc16, with its lowest 32 atoms held, in a cell of 1.16 nm² by 25 Å, with a dipole correction. Its k-mesh is 2×2 shifted for structures and 3×3 shifted for energies, which are extrapolated from a Gaussian smearing of 0.2 eV. Each energy had a search for lower electronic states. rev-vdW-DF2's also tested for a magnet, and the other methods have spin only where it found one. In a bond or a structure the slab's atoms are marked (s) and the layer's (l), and z is from the slab's highest atom under the layer alone. Atoms count as bonded within 1.22 times the sum of their covalent radii plus 0.1 Å, and hollows of different stacking aren't told apart. Wavenumbers are with the slab held still, so by the reduced mass the stretch of a bond to one of its atoms is too low, by up to about half where that atom is much the lighter. The layer is held still too, so the stretch of a heavy atom's bond to one of its light atoms can be several times too low. The layer's copies are spectators, and whatever the equation names is added to them. Every structure has that same count, which stay whole on the slab but are arranged anew, and its energy is taken against the layer alone, as its own search arranged it, which needn't be the lowest way. What is added can squeeze the spectators into the rest of a small cell, which can cost more than on a wide face at this coverage. Only a metal atom that is added, bare or in a complex, may bond to spectators, and not if one of its ligands is their like. Any other bond to one counts as another species, and so as another step. Whether such a layer would form, or last at a process's temperature, isn't tested here.", "the_layer_alone_in_rev-vdW-DF2": {"copies_by_their_bonds": {"N to 1 Al and 1 Sc": 4, "N to 1 Sc": 1}}, "known_errors": ["Against 9 binding energies of H, O and small molecules on Ru, Rh and Ir, derived from measurements, the mean absolute error was 0.33 eV (29% of the mean size) in rev-vdW-DF2, 0.49 (43%) in r²SCAN+rVV10, 0.33 (29%) in optB88-vdW and 0.29 (25%) in RPBE. In rev-vdW-DF2, all of them were too strong. RPBE's error is mostly that of NH₃ and two alkanes, which it binds too weakly or not at all. In rev-vdW-DF2, 7 differences between them of over 0.2 eV (0.61 on average) were 25% off, and 100% had the right sign. So rev-vdW-DF2 missed our pass mark (0.2 eV and 25%, with differences under 50% off and 85% right in sign). Trends between faces are barely tested. No measured case had a halogen, a precursor or a large ligand, or was on Mo or a compound.", "That check is of clean faces. Among spectators only two values were checked, water's binding among O on Ru and CO's barrier to burning among O on Rh (with 0.44 of a layer, against the measured 0.5), and the mean absolute error was 0.18 eV (20% of the mean size) in rev-vdW-DF2, 0.33 (37%) in r²SCAN+rVV10, 0.18 (21%) in optB88-vdW and 0.27 (30%) in RPBE. These are too few for a pass.", "A lower arrangement may exist. A fragment that is no step's reactant has seldom had such a start.", "Of 161 random states and tops on covered faces, a search twice as long from another seed found one lower by over 0.1 eV for 29 (18%), by 1.12 eV at most, and only a higher one for 25. It found one for 1 of the 2 that had none.", "In 14 random cases with no spin in the narrower cells, VASP's r²SCAN+rVV10 gave the saddles' heights over their two ends within 0.008 eV of this program's on average (1.0% of their mean size), and 0.04 eV at worst."], "search": "The learned potential PET-MAD relaxed 56 starts, and then 48 changes to the lowest. The starts brought the free molecule down onto the layer or into a hole in it, or took its poses from the clean face, so a lower form may lie behind a barrier. Another learned potential relaxed the lowest again. DFT relaxed 5 of the proposed structures.", "reaction": "H2(g) → H2*", "its_energy_eV": {"covered": {"rev-vdW-DF2": -0.32, "r²SCAN+rVV10": -0.34, "optB88-vdW": -0.32, "RPBE": -0.08, "range": "0.26 eV, 98% of their mean size (0.02 eV without RPBE)", "signs": "agree"}, "clean": {"rev-vdW-DF2": -0.28, "r²SCAN+rVV10": -0.3, "optB88-vdW": -0.27, "RPBE": -0.09}}, "rise_from_the_clean_face_eV": {"rev-vdW-DF2": -0.04, "r²SCAN+rVV10": -0.04, "optB88-vdW": -0.06, "RPBE": 0.0, "range": "0.06 eV, of values near zero (0.02 eV without RPBE)", "signs": "too near zero to tell"}, "entrance": "PET-MAD pressed the molecule through the layer onto the slab and lifted it off in several ways, and DFT relaxed only the highest point of the lowest one or two, with the height of its centre held and springs that keep its bonds from stretching far, which can raise it. A point whose layer then moved by over 0.8 Å is passed over, so the easiest way in may be lower. It lay 5.4 Å from the slab, and at -0.05 eV against the free molecule in rev-vdW-DF2. So no clear barrier over the gas was seen, but the potential may hide one further in.", "in_rev-vdW-DF2": {"bonded": "H to 1 Sc (×2)", "bonded_on_the_clean_face": "H to 1 Sc (×2)", "bonds_to_the_slab_Å": {"H1–Sc(s)": [2.15], "H2–Sc(s)": [2.15]}, "own_bonds_Å": {"H1–H2": 0.8}, "bader_charge_e": -0.14, "bader_charges_e": {"H1": -0.07, "H2": -0.07}, "work_function_eV": {"the_layer_alone": 3.33, "with_it": 3.3}, "wavenumbers_cm-1": "251 294 316 593 1100 3485", "to_the_nearest_spectators_Å": ["H2–H(l) 2.80", "H1–H(l) 2.81", "H1–H(l) 2.94"], "structure_Å": "H1 0.00 0.00 1.66; H2 -0.27 0.75 1.66; Sc(s) -0.14 0.37 -0.45; H(l) -2.32 2.18 2.91; H(l) 1.85 -1.64 3.00; H(l) 2.89 0.50 1.75"}, "notes": ["H2* is bound differently on the clean face (H to 1 Sc (×2)), so the two faces' values are of unlike states."], "run_times": ["a search for a fragment's layers with the learned potential PET-MAD (172 atoms): 4,775 s on 16 vCPUs (AMD EPYC).", "anneals by molecular dynamics, and relaxations with a learned potential, and not DFT (109 atoms): 135 s on one shared H100.", "relaxations with a learned potential, and not DFT, 2 runs (109 to 111 atoms): 2 s each on one shared H100.", "rev-vdW-DF2 relaxation of a slab in our DFT code, 9 runs (109 to 111 atoms): 115 to 314 s each on 16 vCPUs (AMD EPYC, Intel Xeon).", "rev-vdW-DF2 single point on a slab in our DFT code, with a search for lower electronic states, 4 runs (109 to 111 atoms): 21 to 666 s each on 16 vCPUs (AMD EPYC, Intel Xeon).", "a search for a fragment's poses with the learned potential PET-MAD (66 atoms): 168 s on 16 vCPUs (AMD EPYC).", "a search for a fragment's poses among spectators with the learned potential PET-MAD (111 atoms): 947 s on 16 vCPUs (Intel Xeon).", "r²SCAN+rVV10 single point on a slab in our DFT code, with a search for lower electronic states, 3 runs (109 to 111 atoms): 67 to 140 s each on 16 vCPUs (AMD EPYC).", "optB88-vdW single point on a slab in our DFT code, with a search for lower electronic states, 3 runs (109 to 111 atoms): 28 to 45 s each on 16 vCPUs (AMD EPYC).", "RPBE single point on a slab in our DFT code, with a search for lower electronic states, 3 runs (109 to 111 atoms): 17 to 31 s each on 16 vCPUs (AMD EPYC).", "rev-vdW-DF2 force constants of an adsorbate by finite differences in our DFT code (111 atoms): 101 s on 16 vCPUs (AMD EPYC).", "rev-vdW-DF2 relaxation with a molecule's height held in our DFT code, with the learned potential PET-MAD choosing the steps, 2 runs (111 atoms): 69 to 96 s each on 16 vCPUs (AMD EPYC, Intel Xeon)."]}